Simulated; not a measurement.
{"formula": "Mg12IrIn6", "space_group": "R-3", "property": "optical response and colour of a metal", "method": {"name": "r²SCAN", "program": "dft", "known_error": "In our tests on 21 metals, its reflectance near 633 nm missed the measured one by 4 percentage points in the median, but by 19 to 28 in copper, TiN and AuAl₂, and in an earlier test by 38 in VN."}, "notes": ["The spectrum is that of independent particles, without local fields or spin–orbit coupling. The free electrons' damping isn't calculated, but taken as 0.1 eV. The transitions between bands are smeared by 0.1 eV, and their lifetimes, which would smooth peaks and dips, are left out.", "A reflectance is a flat surface's at normal incidence, and the colour is that of its mirror reflection in daylight. They and ε are means over polarisations. The film is free-standing and has that mean ε, and the sunlight is AM1.5G. The sphere is far smaller than the wavelength, and a value for a range is a mean over photon energy.", "The lowest plasmon is taken as the first energy at which ε₁ rises through zero with an ε₂ under 2, or under 5 if that zero is sharp. The strongest peak of energy loss can lie far higher. Over 8 eV ε₁ often grazes zero, so the plasmon can be many eV wide, and another zero could have counted. Its energy hasn't been tested against measurement."], "values": {"unscreened_plasma_energy_of_free_electrons_eV": 3.97, "least_unscreened_plasma_energy_over_polarisations_eV": 3.85, "polarisation_of_plasmon_and_onset": "none, as they are those of the mean ε", "lowest_plasmon_eV": 11.9, "interband_onset_eV": null, "reflectance_percent": {"450 nm": 77, "550 nm": 77, "633 nm": 77, "650 nm": 78}, "permittivity_at_633_nm": {"ε1": -23, "ε2": 22}, "interband_ε2": {"0.5 eV": 171, "0.75 eV": 111, "1 eV": 79, "1.25 eV": 55, "1.5 eV": 37, "2 eV": 22, "3 eV": 8.6, "5 eV": 2.2}, "plasmonic_quality_−ε1/ε2_at_633_nm": 1.0, "colour_CIELAB": {"L*": 90, "a*": 0, "b*": 0, "C*": 0}, "sunlight_absorbed_by_an_opaque_piece_percent": 21, "daylight_through_a_10_nm_film_percent": 17, "width_of_hyperbolic_range_eV": 0.0, "absorption_of_a_small_sphere_in_water_um2_per_um3": {"400 to 700 nm": 9.7, "700 to 1350 nm": 2.1}, "mean_interband_ε2_from_800_to_2500_nm": 84}, "structure": {"cell": {"a": 10.562, "c": 12.866}, "sites": [["Mg", "18f", 0.038, 0.179, 0.8234], ["Mg", "18f", 0.0604, 0.8528, 0.4091], ["Ir", "3a", 0, 0, 0], ["In", "18f", 0.0281, 0.432, 0.7095]], "relaxed_in": "r²SCAN", "starting_structure": "a calculated one from the Alexandria database"}, "ground_state": {"method": "r²SCAN", "program": "dft", "energy_above_hull_meV_per_atom": 71, "magnetic_order": "none"}, "notes_on_the_results": {"notes": ["The free electrons' plasma energy is 3.97 eV (4.0 across c and 3.9 along c). With the transitions between bands, the lowest plasmon lies at 11.90 eV, where the mean ε₁ rises through zero and ε₂, with the free electrons' part, is 0.27.", "The mean ε₂ of the transitions between bands is already over 1 at 0.3 eV, the lowest energy that is looked at, so no onset is given. A clear window, in which it stays under 1 just above the plasmon, is looked for only where the plasmon lies under 5 eV.", "The absorption of a small sphere of it in water has no strong, clear peak between 0.5 and 5 eV, but rises to 157 μm² per μm³ by 5 eV. The sphere's plasmon needs ε₁ near −3.5 and a small ε₂."]}, "run_times": {"this_property": ["r²SCAN single point with independent-particle optics (19 atoms, 128 k-points, 233 bands, k·p interpolation between the k-points): 75 s on 16 vCPUs (Intel Xeon)."]}}